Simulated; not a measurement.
{"formula": "VRu6Si5", "space_group": "Cmmm", "property": "magnetic moments under pressure", "method": {"name": "r²SCAN, from cells of slightly less and more volume with the shape and atoms relaxed, at 0 K", "program": "dft", "known_error": "In our tests of r²SCAN on three strongly magnetic metals, the net moment's fall with pressure was within 12% of the measured one in two of them, but three times too small in YFe₂, and in 29 crystals whose d ln m/d ln V was 1 or more, another meta-GGA found no magnetic order in half, and typically differed by a factor of two in the rest."}, "notes": ["The remaining notes are on the crystal's structure and ground state.", "r²SCAN can give a metal moments that are too large, or that the real one lacks, and can choose the wrong order."], "caution": "Some of these results are doubtful; see the notes after them.", "values": {"log_moment_slope_with_log_volume": 0.99, "hydrostatic_bulk_modulus_GPa": 276}, "structure": {"cell": {"a": 4.128, "b": 12.449, "c": 5.848}, "sites": [["V", "2a", 0, 0, 0], ["Ru", "4l", 0, 0.5, 0.2573], ["Ru", "8n", 0, 0.169, 0.253], ["Si", "2d", 0, 0, 0.5], ["Si", "4i", 0, 0.3369, 0], ["Si", "4j", 0, 0.333, 0.5]], "relaxed_in": "r²SCAN", "starting_structure": "a calculated one from the Alexandria database"}, "ground_state": {"method": "r²SCAN", "program": "dft", "energy_above_hull_meV_per_atom": 22, "magnetic_order": "antiferromagnetic"}, "notes_on_the_results": {"notes": ["With 2% less and more volume (steps of 0.02 in ln V), and the shape and atoms relaxed, in the same magnetic order, the pressure changes by +5.78 and −5.25 GPa, which is a bulk modulus of 276 GPa. Each 1% of volume changes a by 0.32%, b by 0.34% and c by 0.34%.", "The integral of the spin density's size, which is 0.11 μB per atom, changes by −1.94% when squeezed and by +2.01% when stretched, so d ln m/d ln V is 0.99.", "Its elastic constants didn't settle whether the structure is mechanically stable, and these results are for it with its symmetry kept.", "The remaining notes are on the crystal's structure and ground state.", "In its magnetic order, a distortion shifts atoms by up to 0.01 Å, which is averaged out in the structure that is given."]}, "run_times": {"this_property": ["r²SCAN relaxation in a fixed cell, 7 runs (24 atoms, 288 k-points, spin-polarised): from 72 s (2 steps) to 2.6 min (4 steps) on 16 vCPUs, summing to 13 min."]}}